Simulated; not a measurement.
{"formula": "VMo4", "space_group": "C2/m", "property": "plasma frequency and Fermi velocity", "method": {"name": "r²SCAN", "program": "The DFT code and BoltzTraP2 26.3.1", "known_error": "In our tests on 28 metals, its plasma frequencies missed the measured ones by 13% in the median and were mostly too high, most of all in the magnets Fe and FeSn, at 1.7 and 2.6 times the measured."}, "notes": ["BoltzTraP2 interpolated the bands from 2032 irreducible k-points. The sums over the Fermi surface are at 300 K, without spin–orbit coupling. The plasma frequency is Drude's, unscreened. All electrons are taken to have one mean free path λ, which isn't calculated. Correlations that make electrons heavier are left out."], "values": {"plasma_frequency_eV": 7.23, "rms_fermi_velocity_1e5_m_per_s": 7.8, "resistivity_times_mean_free_path_1e-16_ohm_m2": 7.72, "lowest_plasma_frequency_eV": 6.97, "highest_plasma_frequency_eV": 7.64, "resistivity_times_mean_free_path_along_best_axis_1e-16_ohm_m2": 6.96, "resistivity_times_mean_free_path_along_worst_axis_1e-16_ohm_m2": 8.22}, "structure": {"cell": {"a": 12.814, "b": 4.403, "c": 2.712, "beta": 98.02}, "sites": [["V", "2a", 0, 0, 0], ["Mo", "4i", 0.1979, 0, 0.7973], ["Mo", "4i", 0.4015, 0, 0.5993]], "relaxed_in": "r²SCAN", "starting_structure": "a calculated one from the Alexandria database"}, "ground_state": {"method": "r²SCAN", "program": "dft", "energy_above_hull_meV_per_atom": 11, "magnetic_order": "none"}, "notes_on_the_results": {"notes": ["The plasma frequency is 7.64 eV at 8° from c, 7.06 along b and 6.97 at 8° from the normal to the bc plane, with a root mean square of 7.23. On their own k-mesh, these sums have 0.50 states per eV and atom at the Fermi level.", "The resistivity times λ is 6.96 × 10⁻¹⁶ Ω m² at 3° from c, 8.13 along b and 8.22 at 3° from the normal to the bc plane, with a harmonic mean of 7.72.", "The remaining notes are on the crystal's structure and ground state.", "Another structure of this formula, one built by analogy with a form of TiMo₄, in space group R-3m, lies 10 meV per atom below the crystal."]}, "run_times": {"this_property": ["r²SCAN single point with band energies, 3 runs (5 atoms, 594 k-points): from 15 s (bands at 280 k-points) to 15 s (bands at 320 k-points) on 4 vCPUs (AMD EPYC), summing to 45 s.", "r²SCAN single point with band energies, 2 runs (5 atoms, 594 k-points): 10 s (bands at 768 k-points) and 14 s (bands at 2,032 k-points) on 16 vCPUs (AMD EPYC).", "BoltzTraP2, band interpolation and Boltzmann transport, 3 runs (5 atoms): from 14 s (5 bands, 280 irreducible k-points) to 28 s (7 bands, 2,032 irreducible k-points) on 4 vCPUs (AMD EPYC), summing to 56 s.", "Together these used 13 vCPU-minutes."]}}